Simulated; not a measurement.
{"formula": "LiGdTe2", "space_group": "R-3m", "property": "magnetic ordering temperature, exchange couplings and magnons", "method": {"name": "r²SCAN+rVV10 fit to collinear orders' energies, with a classical Monte Carlo", "program": "The DFT code and UppASD 6.0.2", "known_error": "Our tests had too few crystals with such spins to give its error."}, "notes": ["These values belong to the calculated collinear order, which may well not be the real one, and another order would have others.", "The couplings are from the energies of collinear orders, with the relaxed crystal held. 16 runs were made, in cells of up to 16 atoms. The k-meshes have 24 to 49 points.", "The model leaves out anisotropy, which can hold a collinear order against a small gain.", "The Curie–Weiss temperature is much rougher than an ordering temperature, and can have the wrong sign where couplings compete.", "A coupling's neighbours are the number of such pairs that an atom of its first site has, on average.", "With the same couplings, quantum spins S would have mean-field and Curie–Weiss temperatures (S + 1)/S times as large as these classical ones.", "The model leaves out the spins' dipolar energy, which matters where they order at a few kelvin.", "The values leave out spin–orbit coupling.", "The remaining notes are on the crystal's structure and ground state.", "The gap in r²SCAN+rVV10 is typically 20 to 30% too narrow, by our tests.", "With spin–orbit coupling a gap in r²SCAN+rVV10 is usually too narrow, so it needn't be nearer the real one than the gap without.", "r²SCAN+rVV10 can choose the wrong magnetic order, or give one to a crystal that really has none."], "caution": "Some of these results are doubtful; see the notes after them.", "values": {"neel_temperature_K": null, "mean_field_temperature_K": null, "curie_weiss_temperature_K": -8.6, "model_keeps_the_order": false, "magnon_bandwidth_meV": null, "mean_spins_with_what_they_induce_μB": {"Gd": 7.0}, "chief_couplings": [{"pair": "Gd–Gd", "distance_Å": 4.36, "neighbours": 6, "spins": "67% opposed", "J_meV": -0.19}, {"pair": "Gd–Gd", "distance_Å": 7.46, "neighbours": 6, "spins": "33% opposed", "J_meV": -0.05}, {"pair": "Gd–Gd", "distance_Å": 8.64, "neighbours": 6, "spins": "opposed", "J_meV": -0.05}, {"pair": "Gd–Gd", "distance_Å": 8.72, "neighbours": 6, "spins": "parallel", "J_meV": -0.08}]}, "structure": {"cell": {"a": 4.359, "c": 21.055}, "sites": [["Li", "3a", 0, 0, 0], ["Gd", "3b", 0, 0, 0.5], ["Te", "6c", 0, 0, 0.2524]], "relaxed_in": "r²SCAN+rVV10", "starting_structure": "a calculated one, made by putting other elements into a structure from the Materials Project or the Crystallography Open Database and relaxing it with the learned potential PET-OMat"}, "ground_state": {"method": "r²SCAN+rVV10", "program": "dft", "energy_above_hull_meV_per_atom": 0, "magnetic_order": "antiferromagnetic"}, "notes_on_the_results": {"notes": ["They are fitted to E = −Σ J e·e over pairs of unit vectors, so a positive J favours parallel spins. There are 5 couplings, out to 8.7 Å, which take in those of longer bonds. Of the couplings, 1 is too small to tell from none, and taken as none. The fit misses the energies by 0.07 meV per spin, where those energies span 1.4 meV per spin. So large a misfit could hide weak couplings that matter, so the results are rough. One of the orders lies 0.26 meV per spin below the calculated order.", "All of one atom's couplings add up to: Gd +0.07 meV. In such a sum each counts as positive where it favours this order. In the model, parallel spins lie 1.1 meV per spin above this order, with the structure held.", "Cooled in UppASD, the model ends in a spiral or canted state, 0.37 meV per spin below this order. That gain is 91.4% of the cooled state's energy. In that state the Gd–Gd pairs at 4.36 Å that are parallel in this order have a mean cosine of −0.50, and the Gd–Gd pairs at 8.72 Å that are parallel in this order have a mean cosine of −0.49.", "In a classical Monte Carlo (UppASD) the cooled state orders at 1.5 K, against 3.1 K in mean field. Since that state isn't the collinear order that was calculated, neither of its temperatures is given as a value. In one direction its order has next to no stiffness, since its layers or chains are hardly coupled or since couplings cancel, and a lone layer or chain of such spins never quite orders. So the Monte Carlo's figure is only an estimate: the temperature at which the order spreads across the finite sample that was simulated, or across one of its layers. Whether and where the real crystal orders would depend on its anisotropy and on quantum fluctuations, which are left out."]}, "run_times": {"this_property": ["r²SCAN+rVV10 single point, 6 runs (8 atoms, spin-polarised): from 13 s to 27 s (both of those: 48 k-points) on 4 vCPUs (Intel Xeon), summing to 2.2 min.", "r²SCAN+rVV10 single point, 10 runs (16 atoms, spin-polarised): from 7 s to 17 s (both of those: 24 k-points) on 16 vCPUs (Intel Xeon), summing to 1.8 min.", "UppASD, classical Heisenberg Monte Carlo temperature scan with the model's ground state (2 spins and 24 couplings per cell, supercells of some thousands of spins): 54 s on 16 vCPUs (Intel Xeon).", "Together these used 51 vCPU-minutes."]}}